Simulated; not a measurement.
{"formula": "BaZrZn4", "space_group": "P6/mmm", "property": "orbital make-up of the electronic states", "method": {"name": "r²SCAN, with Löwdin's projections of the states", "program": "our DFT code", "known_error": "In our tests on 61 crystals, our DFT code and VASP agreed within 0.05 eV on a centre and 1 point on a share nine times in ten, but another choice of orbitals often changes a share by 10 to 60% of itself, and typically moves a centre by 0.1 eV, or by 0.3 for an early metal's d and 0.7 for a metal's p."}, "notes": ["Our DFT code projects the states on free atoms' orbitals, made orthogonal by Löwdin's method, and our own script averages over energy, so counts and shares are approximate.", "A shell's centre is the mean energy of the middle 80% of its filled states, over all its element's atoms, and its marks are the means around their 10% and 90% points. Its count includes its share of the bonds, so a formally empty shell has one too.", "In our tests against measurement (in arXiv:1505.05245 and arXiv:2007.11150), r²SCAN put the d states of Zn and Cd 1.6 to 3.2 eV too high.", "Energies are from the Fermi level, and states are counted down to −17 eV. A shell may have gaps between its marks, so its centre is a mean and needn't be a level. Weight in a distant band can pull a mark far out, and the centre too.", "Densities of states are of both spins, and are converged to about 5%, except beside narrow peaks and in dips. Those at the Fermi level are averaged over about 0.1 eV, so beside a steep edge they take in its tail.", "The rest of the states lies in shells that aren't named, such as most elements' outer s, or in no orbital, as between the atoms. Most metals' empty p shells aren't projected on, so their neighbours' counts and shares take in part of that weight.", "The empty d shell of Ba is projected on for the shares, and not for the counts.", "The d shell of Ba is wide enough to take in part of the neighbours' states, so its weight at the Fermi level can be too high.", "These states are calculated without spin–orbit coupling, which would split Ba 5p."], "values": {"filled_shells": {"Ba 5p": {"electrons_per_atom": 6.0, "centre_eV": -14.11, "lower_mark_eV": -14.4, "upper_mark_eV": -14.0}, "Zr 4d": {"electrons_per_atom": 3.9, "centre_eV": -1.82, "lower_mark_eV": -5.6, "upper_mark_eV": -0.3}, "Zn 3d": {"electrons_per_atom": 10.0, "centre_eV": -7.26, "lower_mark_eV": -7.7, "upper_mark_eV": -6.8}}, "states_at_the_fermi_level_per_eV_per_atom": 0.56, "mean_states_per_eV_per_atom_in_ranges_from_the_fermi_level": {"−1.5 to 0 eV": 0.61, "−0.3 to 0 eV": 0.48, "0 to 0.3 eV": 0.49, "0 to 1.5 eV": 0.58}, "shares_at_the_fermi_level_percent": {"Zr 4d": 34, "Ba 5d": 31, "Zn 3d": 1, "the rest": 34}, "states_at_the_fermi_level_per_eV_per_atom_of_its_element": {"Ba 5d": 1.04, "Zr 4d": 1.13, "Zn 3d": 0.011}}, "structure": {"cell": {"a": 4.402, "c": 7.937}, "sites": [["Ba", "1a", 0, 0, 0], ["Zr", "1b", 0, 0, 0.5], ["Zn", "4h", "1/3", "2/3", 0.325]], "relaxed_in": "r²SCAN", "starting_structure": "a guess, made by putting other elements into a known structure and scaling its cell"}, "ground_state": {"method": "r²SCAN", "program": "our DFT code", "energy_above_hull_meV_per_atom": 0, "magnetic_order": "none"}, "notes_on_the_results": {"notes": ["Within 1.5 eV of the Fermi level the density of states, per eV and atom and averaged over about 0.1 eV, is highest (1.08) at −0.95 eV. It stays above half of that from −1.13 to −0.28 eV. Within 1.5 eV of the Fermi level it is lowest (0.30) at −1.40 eV."]}, "run_times": {"this_property": ["Our DFT code, r²SCAN single point with density of states, 2 runs (6 atoms, 405 k-points, 2,601-point k-mesh for the density of states): 24 s each on 4 vCPUs (AMD EPYC).", "Of these, the runs added for the analysis of the shells (methods run: r²SCAN) used 96 vCPU-seconds.", "Of these, the runs added for the analysis of the Fermi level (methods run: r²SCAN) used 96 vCPU-seconds.", "A calculation may also rest on runs that weren't added for it."]}}